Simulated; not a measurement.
{"formula": "Pt3Zn2Ga", "space_group": "P-3m1", "property": "optical response and colour of a metal", "method": {"name": "r²SCAN", "program": "dft", "known_error": "In our tests on 21 metals, its reflectance near 633 nm missed the measured one by 4 percentage points in the median, but by 19 to 28 in copper, TiN and AuAl₂, and in an earlier test by 38 in VN."}, "notes": ["The spectrum is that of independent particles, without local fields or spin–orbit coupling. The free electrons' damping isn't calculated, but taken as 0.1 eV. The transitions between bands are smeared by 0.1 eV, and their lifetimes, which would smooth peaks and dips, are left out.", "A reflectance is a flat surface's at normal incidence, and the colour is that of its mirror reflection in daylight. They and ε are means over polarisations. The film is free-standing and has that mean ε, and the sunlight is AM1.5G. The sphere is far smaller than the wavelength, and a value for a range is a mean over photon energy. The dip is the lowest clear local minimum from 390 to 750 nm, and its place is only rough.", "The lowest plasmon is taken as the first energy at which ε₁ rises through zero with an ε₂ under 2, or under 5 if that zero is sharp. The strongest peak of energy loss can lie far higher. Over 8 eV ε₁ often grazes zero, so the plasmon can be many eV wide, and another zero could have counted. Its energy hasn't been tested against measurement."], "caution": "The crystal's structure or ground state is in some doubt; see the notes after the results.", "values": {"unscreened_plasma_energy_of_free_electrons_eV": 7.6, "least_unscreened_plasma_energy_over_polarisations_eV": 7.38, "polarisation_of_plasmon_and_onset": "none, as they are those of the mean ε", "lowest_plasmon_eV": 19.61, "interband_onset_eV": null, "reflectance_percent": {"450 nm": 38, "550 nm": 49, "633 nm": 61, "650 nm": 63}, "permittivity_at_633_nm": {"ε1": -6.7, "ε2": 8.3}, "dip_in_reflectance": {"wavelength_nm": 420, "reflectance_percent": 36}, "interband_ε2": {"0.5 eV": 32, "0.75 eV": 11, "1 eV": 6.7, "1.25 eV": 6.0, "1.5 eV": 6.6, "2 eV": 7.5, "3 eV": 8.2, "5 eV": 5.9}, "plasmonic_quality_−ε1/ε2_at_633_nm": 0.81, "colour_CIELAB": {"L*": 76, "a*": 6, "b*": 13, "C*": 15}, "sunlight_absorbed_by_an_opaque_piece_percent": 31, "daylight_through_a_10_nm_film_percent": 45, "width_of_hyperbolic_range_eV": 0.0, "absorption_of_a_small_sphere_in_water_um2_per_um3": {"400 to 700 nm": 27, "700 to 1350 nm": 4.2}, "mean_interband_ε2_from_800_to_2500_nm": 10}, "structure": {"cell": {"a": 4.329, "c": 5.307}, "sites": [["Pt", "1a", 0, 0, 0], ["Pt", "2d", "1/3", "2/3", 0.3449], ["Zn", "2d", "1/3", "2/3", 0.8459], ["Ga", "1b", 0, 0, 0.5]], "relaxed_in": "r²SCAN", "starting_structure": "a calculated one from the Alexandria database"}, "ground_state": {"method": "r²SCAN", "program": "dft", "energy_above_hull_meV_per_atom": 86, "magnetic_order": "none"}, "notes_on_the_results": {"notes": ["The free electrons' plasma energy is 7.60 eV (7.7 across c and 7.4 along c). The mean ε₁ first rises through zero at 2.70 eV, but with an ε₂ of 8.1 that is too damped to count as a plasmon. The lowest zero that is sharp, or has little loss, is the plasmon at 19.61 eV.", "Up to 8 eV, the mean ε₂ of the transitions between bands has local peaks of 10 at 3.6 eV and 7.9 at 5.7 eV. It is already over 1 at 0.3 eV, the lowest energy that is looked at, so no onset is given. A clear window, in which it stays under 1 just above the plasmon, is looked for only where the plasmon lies under 5 eV.", "Between 0.5 and 5 eV, a small sphere of it in water absorbs with its most prominent peak at 4.56 eV, where its cross-section for each volume is 56 μm² per μm³ and ε is 0.26 + 6.4i. The sphere's plasmon needs ε₁ near −3.5 and a small ε₂.", "From 4.22 eV to 4.34 eV, ε₁ is negative for one polarisation and positive for another, and that is the widest of several such stretches. But to count as hyperbolic it has to be larger in size than ε₂ in both, and no such range is 0.05 eV wide. Within that stretch it comes nearest at 4.29 eV, where ε is −0.05 + 7.3i across c and 0.06 + 7.6i along c.", "The remaining notes are on the crystal's structure and ground state.", "Another structure of this formula, one from Alexandria in space group Cmmm, lies 56 meV per atom below the crystal."]}, "run_times": {"this_property": ["r²SCAN single point with independent-particle optics (6 atoms, 800 k-points, 91 bands, k·p interpolation between the k-points): 36 s on 4 vCPUs (AMD EPYC)."]}}